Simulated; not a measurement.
{"formula": "Cs3K2YF9", "space_group": "P-3m1", "property": "orbital make-up of the electronic states", "method": {"name": "r²SCAN, with Löwdin's projections of the states", "program": "our DFT code", "known_error": "In our tests on 61 crystals, our DFT code and VASP agreed within 0.05 eV on a centre and 1 point on a share nine times in ten, but another choice of orbitals often changes a share by 10 to 60% of itself, and typically moves a centre by 0.1 eV, or by 0.3 for an early metal's d and 0.7 for a metal's p."}, "notes": ["Our DFT code projects the states on free atoms' orbitals, made orthogonal by Löwdin's method, and our own script averages over energy, so counts and shares are approximate.", "A shell's centre is the mean energy of the middle 80% of its filled states, over all its element's atoms, and its marks are the means around their 10% and 90% points. Its count includes its share of the bonds, so a formally empty shell has one too.", "What a shell has below the lowest energy that is counted, as in the 2s bands of N, O and F, is left out, so its count can be short.", "Energies are from the Fermi level, and states are counted down to −12 eV, or −17 for Cs 5p and K 3p. A shell may have gaps between its marks, so its centre is a mean and needn't be a level. Weight in a distant band can pull a mark far out, and the centre too.", "Densities of states are of both spins, and are converged to about 5%, except beside narrow peaks and in dips. Those at the Fermi level are averaged over about 0.1 eV, so beside a steep edge they take in its tail.", "The empty d shells of Cs and K aren't projected on, though those of Ca, Sr and Ba are. So the other atoms' figures take in part of that weight, and can read up to about a fifth higher than they would beside one of those three.", "The rest of the states lies in shells that aren't named, such as most elements' outer s, or in no orbital, as between the atoms. Most metals' empty p shells aren't projected on, so their neighbours' counts and shares take in part of that weight.", "The d shell of Y is wide enough to take in part of the neighbours' states, so its weight in the filled states and at the Fermi level can be too high.", "These states are calculated without spin–orbit coupling, which would split Cs 5p.", "The remaining notes are on the crystal's structure and ground state.", "r²SCAN can give a metal moments that are too large, or that the real one lacks, and can choose the wrong order."], "caution": "The crystal's structure or ground state is in some doubt; see the notes after the results.", "values": {"filled_shells": {"Cs 5p": {"electrons_per_atom": 5.9, "centre_eV": -4.96, "lower_mark_eV": -5.1, "upper_mark_eV": -4.8}, "K 3p": {"electrons_per_atom": 6.0, "centre_eV": -9.01, "lower_mark_eV": -9.1, "upper_mark_eV": -8.9}, "Y 4d": {"electrons_per_atom": 1.0, "centre_eV": -1.44, "lower_mark_eV": -2.7, "upper_mark_eV": -1.2}, "F 2p": {"electrons_per_atom": 5.7, "centre_eV": -0.86, "lower_mark_eV": -1.6, "upper_mark_eV": -0.4}}, "states_at_the_fermi_level_per_eV_per_atom": 0.5, "mean_states_per_eV_per_atom_in_ranges_from_the_fermi_level": {"−1.5 to 0 eV": 2.05, "−0.3 to 0 eV": 0.33, "0 to 0.3 eV": 0.22, "0 to 1.5 eV": 0.044}, "shares_at_the_fermi_level_percent": {"F 2p": 98, "the rest": 2}, "states_at_the_fermi_level_per_eV_per_atom_of_its_element": {"Y 4d": 0.002, "F 2p": 0.82}}, "structure": {"cell": {"a": 6.682, "c": 8.518}, "sites": [["Cs", "1a", 0, 0, 0], ["Cs", "2d", "1/3", "2/3", 0.3181], ["K", "2d", "1/3", "2/3", 0.8059], ["Y", "1b", 0, 0, 0.5], ["F", "3e", 0.5, 0, 0], ["F", "6i", 0.1518, 0.8482, 0.6479]], "relaxed_in": "r²SCAN", "starting_structure": "a calculated one from the Alexandria database"}, "ground_state": {"method": "r²SCAN", "program": "our DFT code", "energy_above_hull_meV_per_atom": 64, "magnetic_order": "ferromagnetic", "kind_of_order_is_decided_in_this_method": false}, "notes_on_the_results": {"notes": ["Within 1.5 eV of the Fermi level the density of states, per eV and atom and averaged over about 0.1 eV, is highest (4.10) at −0.70 eV. It stays above half of that from −0.97 to −0.33 eV. Within 1.5 eV of the Fermi level it is lowest (0.000) at the upper end of that range.", "The remaining notes are on the crystal's structure and ground state.", "The magnetic order is undecided, since the lowest states are too close to rank with confidence.", "The ground state's Fermi level lies less than 0.1 eV below a gap of about 7.1 eV, with 1 hole between them for every 15 atoms. The crystal's carriers and moments are those of holes in its anions' p bands. A functional without exact exchange spreads such holes too far, and so can a hybrid on the same symmetric structure. A real crystal would probably trap them, on single anions or in bonds between two, and not be a magnetic metal."]}, "run_times": {"this_property": ["Our DFT code, r²SCAN single point with density of states (15 atoms, 144 k-points, 1,152-point k-mesh for the density of states, spin-polarised): 58 s on 16 vCPUs (Intel Xeon)."]}}